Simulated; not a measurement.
{"formula": "Na2Mg3F8", "space_group": "C2/m", "property": "effective masses", "method": {"name": "r²SCAN without spin–orbit coupling or phonons, as the bare bands' conductivity masses, averaged over each edge's carriers at 300 K", "program": "The DFT code and BoltzTraP2 26.3.1", "known_error": "We have no test on bands as narrow as its holes', whose masses depend strongly on the functional, and whose real carriers often hop as small polarons, while in our tests the electrons' masses of 12 semiconductors were 8% off HSE06's."}, "notes": ["A carrier's mass is the harmonic mean over directions.", "The distance to the next band is the least at one k-point, among the states within 0.1 eV of the edge.", "Values are capped at 50 mₑ. A heavier mass is only rough, and the interpolation's noise can make it far too light.", "Coordinates of k are in the reciprocal axes of the conventional cell.", "The remaining notes are on the crystal's structure and ground state.", "The gap of a halide in r²SCAN is typically 25 to 35% too narrow, by our tests."], "structure": {"cell": {"a": 10.961, "b": 6.09, "c": 5.143, "beta": 110.08}, "sites": [["Na", "4i", 0.2782, 0, 0.8451], ["Mg", "2a", 0, 0, 0], ["Mg", "4h", 0, 0.2611, 0.5], ["F", "4i", 0.0982, 0, 0.41], ["F", "4i", 0.3945, 0, 0.5613], ["F", "8j", 0.1055, 0.2215, 0.8934]], "relaxed_in": "r²SCAN", "starting_structure": "a calculated one from the Alexandria database"}, "values": {"electron_mass_mₑ": 0.59, "electron_masses_by_direction_mₑ": {"at 8° from a": 0.59, "across that direction": 0.58}, "electron_density_of_states_mass_mₑ": 0.58, "effective_density_of_conduction_states_at_300_K_per_cm3": 1.1e+19, "conduction_bottom_at": "Γ", "distance_to_the_next_conduction_band_eV": 4.27, "hole_mass_mₑ": 11, "hole_masses_by_direction_mₑ": {"along b": 4.5, "at 9° from the normal to the bc plane": 32, "at 9° from c": "over 50"}, "hole_density_of_states_mass_mₑ": 18, "effective_density_of_valence_states_at_300_K_per_cm3": 2e+21, "valence_top_at": "zone-boundary point k = (0.5, 0.5, −0.5)", "distance_to_the_next_valence_band_eV": 0.03}, "ground_state": {"method": "r²SCAN", "program": "dft", "energy_above_hull_meV_per_atom": 40, "magnetic_order": "none"}, "notes_on_the_results": {"notes": ["Holes, whose edge lies at the zone-boundary point k = (0.5, 0.5, −0.5): 4.49 mₑ along b, 32.2 at 9° from the normal to the bc plane and 56 at 9° from c, with a harmonic mean of 11.0. Their density-of-states mass, with all bands and valleys, is 18.4 mₑ. At the edge's own wavevector, the next band lies 0.12 eV lower. Among the states within 0.1 eV of the edge, that vertical distance falls to about 0.03 eV."]}, "run_times": {"this_property": ["r²SCAN single point with band energies, 5 runs (13 atoms, 60 k-points): from 8 s to 18 s (both of those: bands at 320 k-points) on 16 vCPUs (Intel Xeon), summing to 56 s.", "r²SCAN single point with band energies (13 atoms, 60 k-points, bands at 1 k-point): 7 s on 4 vCPUs (Intel Xeon).", "BoltzTraP2, band interpolation and Boltzmann transport (13 atoms, 6 bands, 502 irreducible k-points): 10 s on 4 vCPUs (AMD EPYC).", "Together these used 16 vCPU-minutes."]}}